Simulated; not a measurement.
{"property": "binding of a point defect to a dislocation", "host": "GaAs", "host_structure": "zinc-blende", "dislocation": "Frank partial of vacancy type", "burgers_vector": "1/3⟨111⟩, 3.27 Å long", "line": "⟨110⟩", "fault_plane": "{111}", "core": "Ga core", "form": "a bonding that the learned potential proposed, split or spread over 8 Å", "defect": "Si in place of As", "series": ["Substitutes for As, and its vacancy, at the Frank partial of vacancy type (Ga core) in GaAs, by defect", "Si in place of As at the dislocations of GaAs, by dislocation"], "definition": "The defect's energy in the perfect crystal less that at its best place found at the core, each over the same cell without it, so that a positive value means attraction. The defect is defined by the atoms added and removed, and may take any shape. The main value has the Fermi level at the middle of each method's own gap, and on each side the charge that HSE06 makes stable there, among those found. The cores' own bands keep their filling.", "cell": "A periodic cell of 616 atoms, 16.0 Å long along the line, has two straight dislocations of opposite sign, joined by a ribbon of intrinsic stacking fault. Each lies 18 Å from the nearest other, and the cell was strained to cancel its mean stress, except along the line. The two cores are chemically unlike, and can carry opposite charges, which shifts each one's electrostatic potential. One dislocation takes the defect.", "method": "Plane-wave PAW DFT in our DFT code, at 0 K, with no vibrations or spin–orbit coupling. Every run has a cutoff of 330 eV (the middle of its fade, and below the program's default for many elements), with our DFT code's larger frozen core for As, and Gaussian smearing of 0.01 eV. r²SCAN relaxed the structures, at its own lattice. The values in HSE06 and a dielectric-dependent r²SCAN hybrid (8.6% exact exchange, which is 1/ε∞ in r²SCAN) are single points on those. Each supercell's energy follows our DFT code's search for lower electronic states, magnetic ones included. The reference is a perfect supercell of 576 atoms with the same length along the line. Forces are under 0.02 eV/Å, at the k-point (¼, ¼, ¼). Charged cells have Kumagai and Oba's correction, with r²SCAN's static permittivity (a mean of 13.7), and the two cells are aligned by the potential at the atoms farthest from the cores. A charge counts only where our own test finds its carriers bound to the defect, and not spread through the cell or along a core. A carrier that only a hybrid's own relaxation would trap is missed.", "search": "At the core the learned potential PET-MAD made 61 relaxations, from unlike sites and from random leaps. At each charge of the main search another learned potential relaxed 41 starts. DFT relaxed 19 structures: the lowest of those and some sites picked for their strain or bonding, and at other charges its own lowest and some with a bond opened. The perfect crystal was searched likewise, with 3 in DFT.", "known_errors": "This kind of calculation missed its small check against measurements. In Si, r²SCAN binds neutral O 44% and neutral B 90% more strongly than measured, and neutral Au 53% more weakly, though measurements average over sites. A weaker check of sites, mostly against images of nitride alloys, passed with 9 of 10: in eight cases in GaN, AlN and diamond (four from one experiment) r²SCAN puts the solute on the observed side of the core, as its size alone would, and in GaN it picks the dislocation that gathers more Al, but not the one that gathers more Mg. Binding energies in other hosts, and the charge levels, are unchecked. In 15 repeats, a cell with 1.8 times the atoms changed r²SCAN's binding by 0.025 eV (3%) on average, and by up to 0.08 eV (20%) for a charged dopant in GaAs. In 5, a longer line changed it by 0.016 eV (1%) on average. In 29 random cases, two searches from different seeds, one twice as wide and neither with exchanges of atoms, gave main values within 0.05 eV in 25. For a vacancy and an interstitial in SiC they differed by 0.6 and 0.7 eV (19 and 66%). In 6 cases the energy at some charge differed by over 0.1 eV, so the other charges and the levels are less sure. On 67 bindings in 14 semiconductors, r²SCAN in VASP differed by 0.024 eV (2%) on average, and at most by 0.18 eV (43%), for Cu in InP. That leaves out five in which VASP ended in another spin state, and those in which it gave no value. In 58 tests of r²SCAN, PBEsol and RPBE on small cells, these settings gave forces within 0.5% of those at 600 eV with the default cores.", "doubts": ["A charged defect's binding here includes the electrostatic potential of a charged line, which depends on the distance to the other core, and in a real crystal on its screening."], "charge": {"at_the_core": -1, "in_the_perfect_crystal": -1}, "binding_energy_eV": {"r²SCAN": 0.24, "HSE06": 0.27, "dielectric-dependent r²SCAN hybrid": 0.26}, "agreement": "All find attraction. They span 0.03 eV, or 12% of their mean size.", "by_charge": {"+3": {"r²SCAN at the core": "leaves holes in a band", "r²SCAN in the perfect crystal": "not calculated"}, "+1": {"r²SCAN at the core": "5 Ga at 2.38–2.55 Å, 0.0 μB", "r²SCAN in the perfect crystal": "leaves holes in a band"}, "0": {"r²SCAN at the core": "5 Ga at 2.38–2.54 Å, 1.0 μB", "r²SCAN in the perfect crystal": "leaves holes in a band"}, "−1": {"r²SCAN at the core": "4 Ga at 2.43–2.51 Å, 0.0 μB", "r²SCAN in the perfect crystal": "4 Ga at 2.37 Å, 0.0 μB", "binding_eV": {"r²SCAN": 0.24, "HSE06": 0.27}}}, "charge_levels": {"about": "Transitions between the charges that count, in eV above the perfect crystal's valence edge, so with no shallow, hydrogen-like ones. HSE06 has only the charges that r²SCAN makes stable in or near its gap, at the core or in the crystal. The core's are given only within the window in which the clean core stays neutral, as judged by the clean array's bands and by opening a bond to trap two carriers.", "r²SCAN": {"crystal's_gap": 0.96, "in_the_perfect_crystal": "none found", "window": [0.09, 0.85], "at_the_core": {"0/−1": 0.14}, "binding_eV_with_the_Fermi_level_at_the_window's_ends": [0.29, 0.24]}, "HSE06": {"crystal's_gap": 1.36, "in_the_perfect_crystal": "none found", "window": [0.1, 1.22], "at_the_core": {"+1/0": 0.16, "0/−1": 0.25}, "binding_eV_with_the_Fermi_level_at_the_window's_ends": [0.47, 0.27]}}, "by_place": {"about": "r²SCAN's binding at each unlike place that it relaxed, with the charge −1 there and in the perfect crystal.", "columns": ["x from the core's middle (Å)", "y", "the clean site's volume (% over the crystal's)", "nearest atoms", "binding (eV)"], "rows": [[5.3, 1.1, 14.7, "4 Ga at 2.43–2.51 Å", 0.24], [5.4, 1.1, 12.3, "4 Ga at 2.42–2.50 Å", 0.2], [-1.0, -0.6, -3.0, "5 Ga at 2.38–2.53 Å", 0.15], [-1.0, -0.6, -7.1, "5 Ga at 2.38–2.54 Å", 0.15], [-4.6, -0.7, -1.2, "4 Ga at 2.35–2.38 Å", 0.06], [14.7, -5.6, 0.1, "4 Ga at 2.37–2.38 Å", 0.06, "between the dislocations"]]}, "structures_in_r²SCAN": {"about": "Of the main states. Atoms are given in Å from the guest, with z along the line, and at the core y normal to {111}. The crystal's nearest neighbours are 2.45 Å apart. A Löwdin charge depends on its basis, and suits only a comparison of the two places.", "clean_core": {"period_ang": 8.02, "in_8.02_ang_of_line": {"rings_of_3_4_5_or_7_atoms": {"4": 2, "5": 7, "7": 6}, "atoms_without_their_four_usual_neighbours": {"As bonded to 5 Ga": 2, "Ga bonded to 3 As and 1 Ga": 6}}, "shortest_and_longest_bonds_ang": {"Ga–As": [2.38, 2.72], "Ga–Ga": [2.4, 2.47]}, "least_and_greatest_bond_angle_deg": [75, 157]}, "at_the_core": {"ang_from_the_core's_middle": 5.4, "side": "away from the extra half-plane (stretched)", "clean_site's_Voronoi_volume_percent_over_the_crystal's": 14.7, "clean_site's_neighbours": {"Ga": 4}, "electron's_potential_energy_at_the_clean_site_over_the_far_atoms'_eV": -0.18, "nearest_atoms": "4 Ga at 2.43–2.51 Å", "ang_off_its_site": 0.0, "host_atoms_that_moved_over_0.3_bonds": 0, "Lowdin_charge_e": -0.06, "moment_added_to_the_cell_muB": 0.0, "charge_correction_eV": 0.04, "atoms": ["Si 0.00 0.00 0.00", "Ga 1.25 0.79 -1.93", "Ga 1.25 0.79 1.93", "Ga -2.11 1.25 -0.01", "Ga -0.03 -2.51 0.01", "As 0.07 -0.03 4.00", "As 0.07 -0.03 -4.01", "As 1.20 -3.43 -1.97", "As -3.54 0.82 1.98", "As 1.20 -3.43 1.99", "As -3.54 0.82 -2.00", "As 3.64 -0.04 -2.00", "As 3.63 -0.04 2.02", "As 1.55 3.34 1.99", "As 1.55 3.34 -2.02", "As -1.91 3.77 -0.02", "Ga 0.47 4.33 -0.02"]}, "in_the_perfect_crystal": {"nearest_atoms": "4 Ga at 2.37 Å", "ang_off_its_site": 0.0, "host_atoms_that_moved_over_0.3_bonds": 0, "Lowdin_charge_e": -0.07, "moment_added_to_the_cell_muB": 0.0, "charge_correction_eV": 0.05, "atoms": ["Si 0.00 0.00 0.00", "Ga -1.12 0.79 -1.94", "Ga -1.12 0.79 1.94", "Ga 0.00 -2.37 0.00", "Ga 2.24 0.79 0.00", "As -0.01 0.01 4.00", "As 1.15 -3.28 1.99", "As -0.01 0.01 -4.00", "As 3.47 0.01 1.99", "As 2.32 3.26 0.00", "As -1.16 3.26 2.01", "As -2.30 -3.28 0.00", "As 1.15 -3.28 -1.99", "As -3.46 0.01 2.01", "As -3.46 0.01 -2.01", "As 3.47 0.01 -1.99", "As -1.16 3.26 -2.01"]}}, "run_times": ["r²SCAN relaxation of the host alone in the dipole's cell, with a search for lower electronic states, in our DFT code (616 atoms): 56 s on one H200.", "a search of a defect's sites and shapes, with the learned potential PET-MAD, 2 runs (576 to 616 atoms): 222 to 234 s each on 16 vCPUs (AMD EPYC).", "r²SCAN relaxation of the defect in the dipole's cell, with a search for lower electronic states, in our DFT code, 19 runs (616 atoms): 56 to 156 s each on one H100.", "relaxations with a learned potential, and not DFT, 7 runs (576 to 616 atoms): 3 to 6 s each on one shared H100.", "r²SCAN relaxation of the host after the guest has left, in the dipole's cell, with a search for lower electronic states, in our DFT code, 2 runs (616 atoms): 58 to 61 s each on one H100.", "HSE06 single point of the defect in the dipole's cell, with a search for lower electronic states, in our DFT code, 3 runs (616 atoms): 121 to 137 s each on one H100.", "HSE06 single point of the host alone in the dipole's cell, with a search for lower electronic states, in our DFT code (616 atoms): 108 s on one H200.", "r²SCAN relaxation of carriers that the clean core traps, in the dipole's cell, with a search for lower electronic states, in our DFT code, 2 runs (616 atoms): 59 to 102 s each on one H200.", "HSE06 single point of carriers that the clean core traps, in the dipole's cell, with a search for lower electronic states, in our DFT code (616 atoms): 102 s on one H200.", "dielectric-dependent r²SCAN hybrid single point of the defect in the dipole's cell, with a search for lower electronic states, in our DFT code (616 atoms): 159 s on one H100.", "dielectric-dependent r²SCAN hybrid single point of the host alone in the dipole's cell, with a search for lower electronic states, in our DFT code (616 atoms): 134 s on one H200.", "r²SCAN relaxation of the host alone in the perfect supercell, with a search for lower electronic states, in our DFT code (576 atoms): 41 s on one H100.", "r²SCAN relaxation of the defect in the perfect supercell, with a search for lower electronic states, in our DFT code, 2 runs (576 atoms): 43 to 92 s each on one H200.", "r²SCAN relaxation of the defect in the perfect supercell, with a search for lower electronic states, in our DFT code (576 atoms): 58 s on one H100.", "HSE06 single point of the defect in the perfect supercell, with a search for lower electronic states, in our DFT code (576 atoms): 86 s on one H200.", "HSE06 single point of the host alone in the perfect supercell, with a search for lower electronic states, in our DFT code (576 atoms): 87 s on one H200.", "dielectric-dependent r²SCAN hybrid single point of the defect in the perfect supercell, with a search for lower electronic states, in our DFT code (576 atoms): 121 s on one H200.", "dielectric-dependent r²SCAN hybrid single point of the host alone in the perfect supercell, with a search for lower electronic states, in our DFT code (576 atoms): 114 s on one H200."]}